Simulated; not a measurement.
{"formula": "Mn5Al", "space_group": "C2/m", "property": "electric field gradients and quadrupole couplings", "method": {"name": "r²SCAN", "program": "dft", "known_error": "In our tests on 74 crystals, none a known magnet or with a U, 83 quadrupole couplings lay typically 10% from the measured ones, but small ones can be far off, and in four salts with nearly degenerate d orbitals Fe's Mössbauer splittings were mostly 1.6 to 3 times too large."}, "notes": ["The gradients are for atoms at rest. Vzz is the tensor's principal value of largest size. A coupling is the size of eQVzz/h, for the isotope's tabulated quadrupole moment Q (Stone, IAEA, INDC(NDS)-0833, 2021). A site's number counts its element's sites in the structure's order.", "The gradients are those of the magnetic state, whose order, uneven filling of the orbitals or slight distortion can give a site a gradient or an asymmetry that the structure's symmetry forbids. Where it makes a site's atoms differ, the largest is given. An NQR line leaves out the hyperfine field of that order, which would split it.", "The remaining notes are on the crystal's structure and ground state.", "r²SCAN can give a metal moments that are too large, or that the real one lacks, and can choose the wrong order.", "r²SCAN's large moments on Mn made several metals' volumes over 5% too large in our tests."], "caution": "Some of these results are doubtful; see the notes after them.", "structure": {"cell": {"a": 9.198, "b": 4.334, "c": 5.321, "beta": 125.44}, "sites": [["Mn", "2a", 0, 0, 0], ["Mn", "4i", 0.3364, 0, 0.622], ["Mn", "4i", 0.3296, 0, 0.1172], ["Al", "2c", 0, 0, 0.5]], "relaxed_in": "r²SCAN", "starting_structure": "a calculated one from the Alexandria database"}, "values": {"sites": {"Mn1": {"Vzz_1e21_V_per_m2": -0.63, "asymmetry": 0.7, "isotope": "55Mn", "quadrupole_coupling_size_MHz": 5.0, "highest_NQR_line_MHz": 1.39}, "Mn2": {"Vzz_1e21_V_per_m2": 1.45, "asymmetry": 0.57, "isotope": "55Mn", "quadrupole_coupling_size_MHz": 11.6, "highest_NQR_line_MHz": 3.29}, "Mn3": {"Vzz_1e21_V_per_m2": -1.21, "asymmetry": 0.48, "isotope": "55Mn", "quadrupole_coupling_size_MHz": 9.65, "highest_NQR_line_MHz": 2.78}, "Al": {"Vzz_1e21_V_per_m2": -0.9, "asymmetry": 0.14, "Vzz_axis": "along c (towards a neighbouring Mn)", "isotope": "27Al", "quadrupole_coupling_size_MHz": 3.18, "highest_NQR_line_MHz": 0.949}}}, "ground_state": {"method": "r²SCAN", "program": "dft", "energy_above_hull_meV_per_atom": 8, "magnetic_order": "antiferromagnetic"}, "notes_on_the_results": {"notes": ["By Löwdin's projections, Al's p orbital along the axis of Vzz holds 1.08 electrons, and the two across it 1.05 each on average. These counts move charge from anions to cations, so they compare only between sites with like neighbours, and to about 0.03 electron. In our tests an imbalance of under 0.2 electron followed the gradient poorly.", "At Mn1, Mn2 and Mn3, a coarser mesh of k-points may change the gradient by up to a quarter, or by 0.04 × 10²¹ V/m² where it is small.", "The remaining notes are on the crystal's structure and ground state.", "The crystal's relaxation moved far from the starting structure."]}, "run_times": {"this_property": ["r²SCAN single point with electric field gradients, 2 runs (12 atoms, spin-polarised): 24 s (490 k-points) and 51 s (1,080 k-points) on 16 vCPUs (AMD EPYC).", "r²SCAN single point (12 atoms, 588 k-points, spin-polarised): 48 s on 16 vCPUs (AMD EPYC).", "Together these used 33 vCPU-minutes."]}}